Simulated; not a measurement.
{"formula": "Y2CoRhGa", "space_group": "Imm2", "property": "magnetic moments under pressure", "method": {"name": "r²SCAN, from cells of slightly less and more volume with the shape and atoms relaxed, at 0 K", "program": "dft", "known_error": "In our tests of r²SCAN on three strongly magnetic metals, the net moment's fall with pressure was within 12% of the measured one in two of them, but three times too small in YFe₂, and in 29 crystals whose d ln m/d ln V was 1 or more, another meta-GGA found no magnetic order in half, and typically differed by a factor of two in the rest."}, "notes": ["The remaining notes are on the crystal's structure and ground state.", "r²SCAN puts the magnetic metals Cr, Fe and Co too low in energy beside many of their compounds, so one that has been made can seem unstable, most of all where that element is among its competing phases.", "r²SCAN can give a metal moments that are too large, or that the real one lacks, and can choose the wrong order."], "values": {"log_moment_slope_with_log_volume": 2.11, "hydrostatic_bulk_modulus_GPa": 102}, "structure": {"cell": {"a": 4.196, "b": 8.341, "c": 5.507}, "sites": [["Y", "4d", 0, 0.2928, 0], ["Co", "2a", 0, 0, 0.2662], ["Rh", "2a", 0, 0, 0.7133], ["Ga", "2b", 0, 0.5, 0.5118]], "relaxed_in": "r²SCAN", "starting_structure": "a calculated one from the Open Quantum Materials Database"}, "ground_state": {"method": "r²SCAN", "program": "dft", "energy_above_hull_meV_per_atom": 67, "magnetic_order": "ferromagnetic"}, "notes_on_the_results": {"notes": ["With 2% less and more volume (steps of 0.02 in ln V), and the shape and atoms relaxed, in the same magnetic order, the pressure changes by +2.13 and −1.96 GPa, which is a bulk modulus of 102 GPa. Each 1% of volume changes a by 0.30%, b by 0.39% and c by 0.31%.", "The integral of the spin density's size, which is 0.42 μB per atom, changes by −4.27% when squeezed and by +4.19% when stretched, so d ln m/d ln V is 2.11. The net moment changes by −0.019 and +0.015 μB per formula unit."]}, "run_times": {"this_property": ["r²SCAN relaxation in a fixed cell, 6 runs (5 atoms, 864 k-points, spin-polarised): from 17 s (2 steps) to 35 s (4 steps) on 16 vCPUs (AMD EPYC), summing to 2.5 min."]}}